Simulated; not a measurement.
{"formula": "W7MoSe16", "space_group": "P-6m2", "property": "point defect", "of": {"defect": "Re on W's site", "site": ["W", "3k", 0.8327, 0.1673, 0.5]}, "method": {"name": "HSE06 supercell at one k-point, with the atoms held where r²SCAN+rVV10 left them after a search in PBEsol, and corrected for its size", "program": "VASP 6.6.1, with our DFT code for the band gap and the permittivities, and pydefect 0.10.1 for the correction", "known_error": "Twenty donors' levels were 0.13 eV from measured ones on average, but the eight deeper than 0.1 eV were 0.3 off and the worst 1.2."}, "notes": ["Charges from +3 to −1 were calculated, in a supercell of 72 atoms whose images lie 11.4 Å apart. There, at one mean-value k-point, away from Γ, VASP relaxed 18 defect structures with PBEsol, and then, with r²SCAN+rVV10, the best at each charge that the defect held. A relaxation stops, often at its first step in the second functional, once it is predicted to gain under 4 meV more in the first or 8 meV in the second, and that gain is counted. One that runs out of steps may have up to 50 meV left. The size correction (after Kumagai and Oba) uses a static permittivity of 6.4 to 14.8 by axis. Of three sites it is on the one that is lowest at a charge of +3, by 0.04 and 0.04 eV in PBEsol. Its other charges were started only there, and on another site its levels may differ."], "caution": "Some of these results are doubtful; see the notes after them.", "structure": {"cell": {"a": 6.602, "c": 13.143}, "sites": [["W", "1a", 0, 0, 0], ["W", "3j", 0.5, 0.5, 0], ["W", "3k", 0.8327, 0.1673, 0.5], ["Mo", "1d", "1/3", "2/3", 0.5], ["Se", "2g", 0, 0, 0.3737], ["Se", "2h", "1/3", "2/3", 0.1267], ["Se", "6n", 0.5001, 0.4999, 0.3734], ["Se", "6n", 0.8333, 0.1667, 0.1267]], "relaxed_in": "r²SCAN+rVV10", "starting_structure": "an ordered model of a disordered alloy, made by putting other elements into a structure from the Materials Project or the Crystallography Open Database and relaxing it with the learned potential PET-OMat"}, "values": {"stable_charges": null, "transition_levels": null}, "ground_state": {"method": "r²SCAN+rVV10", "program": "our DFT code", "energy_above_hull_meV_per_atom": 0, "magnetic_order": "none"}, "notes_on_the_results": {"notes": ["VASP then ran HSE06 on four of the defect's structures and on the perfect cell, with the atoms held. Those are the states that were stable in r²SCAN or might become so, and the hybrid hasn't tested any other charge. The valence-band top is the perfect cell's highest level, moved by r²SCAN's step from its k-point to the true top, and the gap of 1.5 eV is HSE06's by our DFT code. These values leave out spin–orbit coupling, which narrows the ground state's gap by 0.07 eV.", "Its levels in HSE06 aren't settled, since not every run finished soundly.", "Counting from the valence-band top, the study from r²SCAN+rVV10's energies, in the same gap, has (+1/0) at 0.94 eV; (0/−1) at 1.37 eV.", "These further numbers aren't settled. HSE06 has only a state at a charge of +1, and so no level.", "The remaining notes are on the crystal's structure and ground state.", "At its size, the gap in r²SCAN+rVV10 is typically 20 to 40% too narrow, by our tests, and can be under half the real one."]}, "run_times": {"this_property": ["Our DFT code, r²SCAN single point, 2 runs (24 atoms): 18 s (32 k-points) and 41 s (108 k-points) on 4 vCPUs (AMD EPYC 9R45).", "Our DFT code, r²SCAN single point with band energies (24 atoms, 32 k-points, bands at 40 k-points): 27 s on 16 vCPUs (AMD EPYC).", "Our DFT code, r²SCAN single point with band energies, 3 runs (24 atoms): from 33 s (32 k-points, bands at 8 k-points) to 36 s (75 k-points, bands at 4 k-points) on 4 vCPUs (AMD EPYC), summing to 1.7 min.", "Our DFT code, HSE06 single point with band energies (24 atoms, 32 k-points, bands at 2 k-points): 2.4 min on 32 vCPUs (AMD EPYC).", "Our DFT code, r²SCAN DFPT Γ-point phonons, permittivity and Born charges with their ground state (24 atoms, 75 k-points, further k-points of its own for the field's response): 4.9 min on 16 vCPUs (AMD EPYC).", "pydefect, finite-size charge corrections, 24 runs: 2 to 4 s each on 4 vCPUs (AMD EPYC), summing to 62 s.", "Its runs, timed or not, include those on the perfect crystal, and the semilocal search for the defect's structures."]}}